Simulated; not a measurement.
{"formula": "CaCu2S2", "space_group": "P-3m1", "property": "point defect", "of": {"defect": "Li on Ca's site"}, "method": {"name": "r²SCAN supercell at one k-point, searched from several starting structures in PBEsol, corrected for its size, and set against HSE06's band edges", "program": "VASP 6.6.1, with our DFT code for the band edges and the permittivity, and pydefect 0.10.1 for the correction", "known_error": "Twenty-four acceptors' levels were 0.26 eV from measured ones on average, and mostly too deep; formation energies were 0.5 eV off for Schottky and Frenkel pairs, nearly all in halides, and a like calculation of neutral oxygen vacancies was 0.8 eV off."}, "notes": ["Charges from +1 to −1 were calculated, in a supercell of 60 atoms whose images lie 10.1 Å apart. There, at one mean-value k-point, away from Γ, VASP relaxed eight defect structures with PBEsol, and then, with r²SCAN, the best at each charge that the defect held. A relaxation stops, often at its first step in the second functional, once it is predicted to gain under 4 meV more in the first or 8 meV in the second, and that gain is counted. One that runs out of steps may have up to 50 meV left. The size correction (after Kumagai and Oba) uses a static permittivity of 12.3 to 13.0 by axis.", "The remaining notes are on the crystal's structure and ground state.", "r²SCAN puts Cu's and Ag's filled d levels too high, so such a compound's gap is typically 0.6 to 1.1 eV too narrow, and can close."], "caution": "Some of these results are doubtful; see the notes after them.", "structure": {"cell": {"a": 3.894, "c": 6.506}, "sites": [["Ca", "1a", 0, 0, 0], ["Cu", "2d", "1/3", "2/3", 0.3744], ["S", "2d", "1/3", "2/3", 0.7412]], "relaxed_in": "r²SCAN", "starting_structure": "a measured one from the Crystallography Open Database"}, "values": {"host_band_gap_eV": 2.42, "stable_charges": [0, -1], "transition_levels": [{"charges": "0/-1", "above_valence_band_eV": 0.07, "below_conduction_band_eV": 2.35, "kind": "shallow acceptor"}], "formation_energy_with_fermi_level_at_valence_band_top_eV": {"0": 0.52, "-1": 0.58}, "formation_energy_with_fermi_level_in_mid_gap_eV": -0.63, "growth_for_these_energies": {"favours_the_defect": "most", "chemical_potentials_from_elements_at_0_K_eV": {"Li": -1.93, "Ca": -4.25}, "in_equilibrium_with": ["the phases into which the crystal would decompose, in its place", "elemental Cu", "solid CaS from the Materials Project", "solid Cu₃S₂ (structure by analogy)", "solid Li₂S from the Materials Project"]}}, "ground_state": {"method": "r²SCAN", "program": "our DFT code", "energy_above_hull_meV_per_atom": 17, "magnetic_order": "none"}, "notes_on_the_results": {"notes": ["Aligned by the mean electrostatic potential, HSE06's valence-band top lies 0.69 eV below r²SCAN's, and its conduction-band bottom 0.10 eV above r²SCAN's, whose gap is 1.63 eV with the supercell's settings. Unless it is said below, a deep level stays put while those edges move, so its depth changes by that edge's shift.", "The level (0/−1) is shallow: no deeper state of its hole was found by a search that began in PBEsol, and a hydrogen-like model with a calculated band mass of 0.75 free-electron masses binds it by roughly 0.065 eV.", "At a charge of −1, it has 6 S at 2.77 to 2.80 Å and 6 Cu at 3.29 to 3.33 Å, where Ca had 6 S at 2.81 Å and 6 Cu at 3.31 Å.", "These energies put the crystal 17 meV per atom above its competing phases of other formulas, which is within the functional's error, so it is taken as level with them, which narrows the chemical potentials' range or fixes them.", "With the Fermi level less than 1.84 eV below the conduction-band bottom its energy is below zero, so it would form until it had pushed the Fermi level back.", "Only the nearest neighbours are listed, so longer bonds may be left out. HSE06 often makes so wide a gap too narrow, by a few tenths of an eV or, in the widest, by over 2 eV, so levels may lie further from one edge or both than is given, and one just inside the true gap may be missed. The edges' error also passes into the formation energies of charged states, and of those with a shallow or localised carrier.", "The remaining notes are on the crystal's structure and ground state.", "Only estimates put some other structures of this formula higher, so one may still be lower. They rest partly on a stored DFT result in our DFT code's r²SCAN+rVV10, shifted by a fit to the scale of our DFT code's r²SCAN, and partly on a structure that a learned potential relaxed, and DFT didn't."]}, "run_times": {"this_property": ["Our DFT code, r²SCAN single point (5 atoms, 144 k-points): 5 s on 4 vCPUs (AMD EPYC).", "Our DFT code, HSE06 single point with band energies (5 atoms, 144 k-points, bands at 2 k-points): 21 s on 16 vCPUs (AMD EPYC).", "Our DFT code, r²SCAN single point with band energies (5 atoms, 243 k-points, bands at 4 k-points): 5 s on 4 vCPUs (AMD EPYC).", "Our DFT code, r²SCAN DFPT Γ-point phonons, permittivity and Born charges with their ground state (5 atoms, 196 k-points, further k-points of its own for the field's response): 46 s on 4 vCPUs (AMD EPYC).", "pydefect, finite-size charge corrections, 7 runs: 2 s each on 4 vCPUs, summing to 14 s.", "Its runs, timed or not, include those on the perfect crystal, and any on an element, but not those behind its hull of competing phases."]}}